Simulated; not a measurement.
{"formula": "Y2O3", "space_group": "C2/m", "property": "band gap under pressure", "method": {"name": "r²SCAN, from cells of slightly less and more volume with the shape and atoms relaxed, at 0 K", "program": "dft", "known_error": "In our tests of r²SCAN on nine mostly stiff crystals without moments, the gap's dE/d ln V was on average 1.0 eV from the measured one and its dE/dP 7 meV per GPa, though a soft crystal's error per GPa can be many times that."}, "notes": ["The remaining notes are on the crystal's structure and ground state.", "A real form can lie above another if it is made at high pressure or temperature. DFT can also misrank two forms, as r²SCAN puts rutile above anatase, and hcp Co above bcc.", "The gap in r²SCAN is typically 20 to 30% too narrow, by our tests."], "caution": "The crystal's structure or ground state is in some doubt; see the notes after the results.", "structure": {"cell": {"a": 13.947, "b": 3.489, "c": 8.613, "beta": 100.2}, "sites": [["Y", "4i", 0.1353, 0, 0.4875], ["Y", "4i", 0.1906, 0, 0.137], ["Y", "4i", 0.4671, 0, 0.1866], ["O", "2a", 0, 0, 0], ["O", "4i", 0.0291, 0, 0.6569], ["O", "4i", 0.2934, 0, 0.3767], ["O", "4i", 0.3254, 0, 0.0302], ["O", "4i", 0.3724, 0, 0.7177]], "relaxed_in": "r²SCAN", "starting_structure": "a calculated one from the Materials Project"}, "values": {"gap_slope_with_pressure_meV_per_GPa": 13.6, "gap_slope_with_log_volume_eV": -2.06, "least_direct_gap_slope_with_log_volume_eV": -2.07, "hydrostatic_bulk_modulus_GPa": 152}, "measured": ["The measured bulk modulus is 159 GPa, with its pressure derivative fixed at 4, from the equation of state (quoted by Ibáñez et al., arXiv:2005.12956, 2020).", "Crystals usually soften as they warm, so a modulus that is measured at room temperature tends to lie below the true one at 0 K.", "Measured: bulk modulus 159 GPa (powder, pressure-volume equation of state).", "Measured: bulk modulus 155 GPa (powder, pressure-volume equation of state)."], "ground_state": {"method": "r²SCAN", "program": "dft", "energy_above_hull_meV_per_atom": 34, "band_gap_eV": 4.59, "magnetic_order": "none"}, "notes_on_the_results": {"notes": ["With 2% less and more volume (steps of 0.02 in ln V), and the shape and atoms relaxed, the pressure changes by +3.15 and −2.92 GPa, which is a bulk modulus of 152 GPa. Each 1% of volume changes a by 0.49%, b by 0.24% and c by 0.31%, and the angles too.", "The r²SCAN gap changes by +42 meV when squeezed and by −40 meV when stretched, so dE/d ln V is −2.06 eV and dE/dP is 13.6 meV per GPa.", "The least direct gap changes by +43 meV when squeezed and by −40 meV when stretched, so its dE/d ln V is −2.07 eV and its dE/dP is 13.6 meV per GPa.", "The remaining notes are on the crystal's structure and ground state.", "The crystal lies 34 meV per atom above another structure of this formula, a measured one (COD 1513300) in space group Ia-3."]}, "run_times": {"this_property": ["r²SCAN relaxation in a fixed cell, 9 runs (15 atoms, 225 k-points): from 6 s (1 step) to 23 s (5 steps) on 16 vCPUs (AMD EPYC), summing to 2.3 min.", "r²SCAN single point with band energies, 3 runs (15 atoms, 60 k-points, bands at 58 k-points): 3 to 13 s each on 16 vCPUs, summing to 20 s.", "Together these used 43 vCPU-minutes."]}}